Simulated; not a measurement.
{"formula": "Li3LaAs2", "space_group": "P-3m1", "property": "surface energy and band edges", "of": {"face": "(0 1 -1 1)", "termination": "half a plane of Li, with Li at 0.65 Å and As at 1.42 Å beneath it as cut"}, "method": {"name": "r²SCAN on a slab, with HSE06 for the band edges that are marked so", "program": "dft", "known_error": "In our tests on ten faces, ionisation energies were on average 0.4 eV off in HSE06 and 0.8 in r²SCAN, and up to 1.1 and 1.7 too low (MgO), and seven faces' affinities 0.3 and 0.4 eV off on average, and up to 0.9 and 1.2; the surface energy is untested."}, "notes": ["The cut leaves half of one plane on each side, and a face that ends in a whole plane can have very different values.", "The slab is bare and stoichiometric. A learned potential (PET-OMat) chose its cut and starting positions, from which r²SCAN relaxed it, with its middle held. A reconstruction may have been missed."], "values": {"surface_energy_J_per_m2": 0.63, "ionisation_energy_eV": 3.47, "electron_affinity_eV": 2.65, "ionisation_energy_hse06_eV": 3.55, "electron_affinity_hse06_eV": 2.69, "gap_at_face_eV": 0.81, "tensile_surface_stress_averaged_over_directions_N_per_m": 0.6, "outer_atoms_move_out_from_slab_middle_A": {"Li": -0.53}}, "structure": {"cell": {"a": 4.348, "c": 7.061}, "sites": [["Li", "1a", 0, 0, 0], ["Li", "2d", "1/3", "2/3", 0.1385], ["La", "1b", 0, 0, 0.5], ["As", "2d", "1/3", "2/3", 0.7608]], "relaxed_in": "r²SCAN", "starting_structure": "a calculated one from the Materials Project", "slab": {"atoms": 84, "thickness_A": 23.3, "surface_cell": {"a": 8.29, "b": 8.7, "gamma": 74.8}}}, "ground_state": {"method": "r²SCAN", "program": "dft", "energy_above_hull_meV_per_atom": 0, "magnetic_order": "none"}, "notes_on_the_results": {"notes": ["The cut breaks 14.4 Li–As (2.61 to 3.03 Å) and 5.7 La–As (3.11 Å) bonds per nm², besides 14.4 Li–La (3.53 to 3.58 Å) and 8.6 Li–Li (2.69 Å) contacts, for the two new faces together.", "The remaining notes are on the crystal's structure and ground state.", "At its size, the gap in r²SCAN is typically 20 to 40% too narrow, by our tests, and can be under half the real one."]}, "run_times": {"this_property": ["The learned potential PET-OMat, first guess at the structure, which DFT may not use (6 atoms): 7 s on 4 vCPUs (AMD EPYC).", "The learned potential PET-OMat, screening and relaxations of candidate slabs, 3 runs (at most 128 atoms): from 42 s (1 face) to 3.3 min (12 faces) on 16 vCPUs, summing to 4.9 min.", "r²SCAN relaxation in a fixed cell, 5 runs (cell with vacuum): from 14 s (24 atoms, 18 k-points, 5 steps) to 58 s (84 atoms, 9 k-points, 4 steps) on 16 vCPUs (AMD EPYC), summing to 2.4 min.", "r²SCAN single point, 6 runs (cell with vacuum): from 12 s (24 atoms, 28 k-points) to 60 s (84 atoms, 16 k-points) on 16 vCPUs (AMD EPYC), summing to 2.3 min.", "r²SCAN single point, 2 runs (cell with vacuum): 25 s (24 atoms, 12 k-points) and 35 s (30 atoms, 8 k-points) on 4 vCPUs (AMD EPYC).", "r²SCAN single point, 4 runs: from 5 s (6 atoms, 294 k-points) to 2.8 min (60 atoms, 16 k-points, cell with vacuum) on 4 vCPUs (Intel Xeon), summing to 3.6 min.", "r²SCAN single point with band energies, 3 runs (cell with vacuum): from 31 s (36 atoms, 28 k-points, bands at 26 k-points) to 1.9 min (84 atoms, 16 k-points, bands at 20 k-points) on 16 vCPUs, summing to 3.3 min.", "r²SCAN single point with band energies, 2 runs (6 atoms, bands at 1 k-point): 7 s (144 k-points) and 7 s (196 k-points) on 4 vCPUs (AMD EPYC).", "HSE06 single point with band energies (6 atoms, 144 k-points, bands at 1 k-point): 15 s on 16 vCPUs (AMD EPYC).", "HSE06 single point, 3 runs (cell with vacuum): from 44 s (24 atoms, 12 k-points) to 2.4 min (60 atoms, 4 k-points) on 16 vCPUs (AMD EPYC), summing to 4.2 min.", "r²SCAN relaxation in a fixed cell (60 atoms, 9 k-points, cell with vacuum, 4 steps): 4 s on one H100 GPU.", "Together these used 5.0 vCPU-hours and 4 s of an H100.", "These runs were for 3 cuts of its faces together."]}}